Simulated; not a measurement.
{"formula": "CdGa4As4Se", "space_group": "R3m", "property": "band gap under pressure", "method": {"name": "r²SCAN, from cells of slightly less and more volume with the shape and atoms relaxed, at 0 K", "program": "dft", "known_error": "In our tests of r²SCAN on nine mostly stiff crystals without moments, the gap's dE/d ln V was on average 1.0 eV from the measured one and its dE/dP 7 meV per GPa, though a soft crystal's error per GPa can be many times that."}, "structure": {"cell": {"a": 4.042, "c": 50.452}, "sites": [["Cd", "3a", 0, 0, 0], ["Ga", "3a", 0, 0, 0.1964], ["Ga", "3a", 0, 0, 0.4004], ["Ga", "3a", 0, 0, 0.5941], ["Ga", "3a", 0, 0, 0.7984], ["As", "3a", 0, 0, 0.0513], ["As", "3a", 0, 0, 0.2453], ["As", "3a", 0, 0, 0.4493], ["As", "3a", 0, 0, 0.8473], ["Se", "3a", 0, 0, 0.6422]], "relaxed_in": "r²SCAN", "starting_structure": "a calculated one from the Materials Project"}, "values": {"gap_slope_with_pressure_meV_per_GPa": 104, "gap_slope_with_log_volume_eV": -6.99, "least_direct_gap_slope_with_log_volume_eV": -6.99, "hydrostatic_bulk_modulus_GPa": 67.2}, "ground_state": {"method": "r²SCAN", "program": "dft", "energy_above_hull_meV_per_atom": 24, "band_gap_eV": 0.75, "magnetic_order": "none"}, "notes_on_the_results": {"notes": ["With 2% less and more volume (steps of 0.02 in ln V), and the shape and atoms relaxed, the pressure changes by +1.41 and −1.28 GPa, which is a bulk modulus of 67.2 GPa. Each 1% of volume changes a by 0.35% and c by 0.30%.", "The r²SCAN gap changes by +140 meV when squeezed and by −139 meV when stretched, so dE/d ln V is −6.99 eV and dE/dP is 104.0 meV per GPa.", "The gap stays direct, so the least direct gap has nearly the same slope.", "The remaining notes are on the crystal's structure and ground state.", "At its size, the gap in r²SCAN is typically 20 to 40% too narrow, by our tests, and can be under half the real one."]}, "run_times": {"this_property": ["r²SCAN relaxation in a fixed cell, 5 runs (10 atoms, 196 k-points): from 12 s (3 steps) to 15 s (4 steps) on 16 vCPUs (AMD EPYC), summing to 66 s.", "r²SCAN single point with band energies, 3 runs (10 atoms, 121 k-points, bands at 19 k-points): 19 to 20 s each on 4 vCPUs (AMD EPYC), summing to 58 s.", "Together these used 21 vCPU-minutes."]}}